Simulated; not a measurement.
{"formula": "Nb5Se3Te", "space_group": "I4/m", "property": "random alloy", "of": {"alloy": "Nb5(Se1-xTex)4", "x": 0.25}, "method": {"name": "r²SCAN on a special quasirandom cell of 63 atoms, at 0 K and without the entropy of mixing", "program": "The DFT code, and icet 4.0 for the arrangement", "known_error": "We have no test on such alloys, and in our tests on six alloys of two metals, the mixing energy missed the measured or fitted one by 17 meV per atom on average, and by 48 in Cu–Au."}, "notes": ["Neither end member was found to have moments, and the cell was calculated without spin.", "The distances are means over each shared site's 6 nearest atoms.", "The formation energy is relative to bcc Nb, trigonal Se and trigonal Te.", "Our list of phases has no other structure of this formula, so none was compared."], "values": {"mixing_energy_meV_per_atom": 10.6, "interaction_parameter_eV_per_shared_site": 0.127, "formation_energy_eV_per_atom": -0.7, "density_g_per_cm3": 7.73, "volume_Å3_per_atom": 19.79, "volume_above_vegards_law_percent": 0.3, "mean_nearest_neighbour_distances_Å": {"Nb–Se": 2.7, "Nb–Te": 2.85}}, "structure": {"cell": {"a": 10.041, "c": 3.533}, "sites": [["Nb", "2a", 0, 0, 0], ["Nb", "8h", 0.308, 0.3754, 0], [{"Se": 0.75, "Te": 0.25}, "8h", 0.0598, 0.282, 0]], "relaxed_in": "r²SCAN", "starting_structure": "one between the relaxed Nb5Se4 and Nb5Te4, both begun in the structure of Nb5Se4, which is a calculated one from the Materials Project"}, "ground_state": {"method": "r²SCAN", "program": "dft", "energy_above_hull_meV_per_atom": 24}, "notes_on_the_results": {"notes": ["Among measured and predicted phases the hull is of Nb2Se (C2/m), Nb3Se4 (P6_3/m) and Nb9Te8 (P1), and lies 13 meV per atom below the end members in this structure, from which the mixing energy is taken.", "The mixing energy takes the end members on the cell's own k-points, and would be 10.2 meV per atom with them on their usual meshes. In our tests on small cells of metals, the k-points left errors of up to 4 meV per atom in the mixing energy.", "The structure is the supercell's average, in Nb5Se4's symmetry, and the atoms lie up to 0.24 Å from its sites. A learned potential took the relaxation's first steps, and DFT finished it."]}, "run_times": {"this_property": ["r²SCAN single point, 18 runs (9 atoms): from 6 s (180 k-points, light settings) to 2.2 min (160 k-points, spin-polarised, light settings) on 4 vCPUs (Intel Xeon), summing to 12 min.", "r²SCAN single point, 10 runs: from 10 s (9 atoms, 648 k-points) to 20 min (63 atoms, 80 k-points) on 16 vCPUs, summing to 29 min.", "r²SCAN relaxation, 3 runs: from 22 s (9 atoms, 180 k-points, 8 steps) to 67 min (63 atoms, 48 k-points, 6 steps) on 16 vCPUs, summing to 68 min.", "r²SCAN relaxation (9 atoms, 81 k-points, 6 steps): 28 s on 4 vCPUs (Intel Xeon).", "r²SCAN single point with band energies, 2 runs (9 atoms, 324 k-points): 9 s (bands at 180 k-points) and 15 s (bands at 166 k-points) on 16 vCPUs (Intel Xeon).", "The learned potential PET-MAD, first guess at the structure, which DFT may not use (9 atoms): 14 s on 4 vCPUs (AMD EPYC).", "The learned potential PET-MAD, relaxations of the shaken end members, with the choice of their supercell (63 atoms): 35 s on 4 vCPUs (AMD EPYC).", "icet and the learned potential PET-MAD, search for a special quasirandom structure, and its relaxation to start DFT from (63 atoms): 55 s on 4 vCPUs (AMD EPYC).", "r²SCAN relaxation, unconverged (63 atoms, 48 k-points, 6 steps): 65 min on 16 vCPUs (Intel Xeon).", "Together these used 44 vCPU-hours.", "Its runs, timed or not, include those on its pure end members."]}}